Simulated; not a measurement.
{"formula": "SrFeAl9", "space_group": "P6_3/mmc", "property": "Bader charges", "method": {"name": "r²SCAN, with Bader's analysis of the density", "program": "our DFT code", "known_error": "In our tests on over 100 crystals, our DFT code's and VASP's mean charges of an element differed by 0.01 e in the median, and by about 0.3 e at most, in perchlorates, where our DFT code's match a calculation with all the electrons."}, "notes": ["Sites are numbered by element in the order of the structure's list, and are given only where an element's atoms differ by 0.05 e or more.", "A Bader charge is not an oxidation state: in a salt it's usually smaller, and in an alloy it also counts how the atoms share the space.", "Our own script averages the atoms' charges, and gives any maximum of the density on a bond between two like atoms of a non-metal or metalloid to those atoms.", "Electrons between the atoms, as in an electride, count as an atom's unless the density has a maximum there.", "The remaining notes are on the crystal's structure and ground state.", "r²SCAN puts the magnetic metals Cr, Fe and Co too low in energy beside many of their compounds, so one that has been made can seem unstable, most of all where that element is among its competing phases."], "values": {"mean_charges_e": {"Sr": 1.33, "Fe": -5.18, "Al": 0.43}, "charges_of_unlike_sites_e": {"Al1": 0.61, "Al2": 0.34}, "mean_basin_volumes_Å3": {"Sr": 19.3, "Fe": 33.9, "Al": 16.0}}, "structure": {"cell": {"a": 7.471, "c": 8.149}, "sites": [["Sr", "2b", 0, 0, 0.25], ["Fe", "2c", "1/3", "2/3", 0.25], ["Al", "6h", 0.5213, 0.0426, 0.25], ["Al", "12k", 0.2112, 0.4224, 0.02]], "relaxed_in": "r²SCAN", "starting_structure": "a guess, made by putting other elements into another crystal's structure, and relaxing or resizing it with learned potentials"}, "ground_state": {"method": "r²SCAN", "program": "our DFT code", "energy_above_hull_meV_per_atom": 10, "magnetic_order": "none"}, "run_times": {"this_property": ["Our DFT code, r²SCAN single point with Bader charges (22 atoms, 294 k-points): 23 s on 16 vCPUs (AMD EPYC)."]}}